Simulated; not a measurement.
{"formula": "CaAg2O4", "space_group": "I4_1/a", "property": "self-trapping of a carrier as a small polaron", "of": {"carrier": "electron"}, "method": {"name": "r²SCAN supercell at one k-point, searched from several distortions in PBEsol, with the carrier's self-interaction avoided by taking its energy from an orbital of the distorted, neutral cell and its forces from a run with a twentieth of it, and corrected for the cell's size", "program": "VASP 6.6.1, with our DFT code for the permittivities, and pydefect 0.10.1 for the correction", "known_error": "In 34 cases in oxides and halides, of which only three were free holes, it agreed with measurement on whether a carrier traps itself."}, "notes": ["A starting distortion around a single atom was calculated for Ag, and for no other element.", "The remaining notes are on the crystal's structure and ground state.", "In our tests on oxides and fluorides of Cu or Ag that is beyond divalent, the gap in r²SCAN was typically 45 to 65% narrower than HSE06's, which may itself be too wide."], "caution": "The crystal's structure or ground state is in some doubt; see the notes after the results.", "values": {"trapping_energy_eV": 0.0}, "structure": {"origin_choice": 2, "cell": {"a": 5.939, "c": 10.056}, "sites": [["Ag", "8c", 0, 0, 0], ["Ca", "4b", 0, 0.25, 0.625], ["O", "16f", 0.1488, 0.0456, 0.8233]], "relaxed_in": "r²SCAN", "starting_structure": "a calculated one from the Materials Project"}, "ground_state": {"method": "r²SCAN", "program": "our DFT code", "energy_above_hull_meV_per_atom": 0, "magnetic_order": "none"}, "notes_on_the_results": {"notes": ["The supercell has 70 atoms, and its images lie 10.1 Å apart. In that cell, at one mean-value k-point, away from Γ, VASP relaxed two starting distortions with PBEsol, and then with r²SCAN the lowest that stayed localised and the likeliest that didn't. In r²SCAN, at that k-point, the undistorted cell's lowest empty orbital is 49% on Ag and 49% on O, counting only what lies within spheres about the atoms, which would miss much of it if it is s-like.", "No self-trapped electron was found. Held on a single Ag (one with 4 O neighbours), it costs 0.15 eV more than a free electron at the conduction-band bottom, and is on the verge of spreading out. So the trapping energy is given as 0. A large polaron, wider than the cell, isn't ruled out.", "The remaining notes are on the crystal's structure and ground state.", "Learned potentials relaxed some other structures of this formula and put them higher, and DFT didn't calculate them, so one may still be lower."]}, "run_times": {"this_property": ["Our DFT code, r²SCAN single point (14 atoms, 4×4×4 k-mesh): 6 s on 4 vCPUs (Intel Xeon Platinum 8488C).", "Our DFT code, r²SCAN DFPT Γ-point phonons, permittivity and Born charges with their ground state (14 atoms, 128 k-points, further k-points of its own for the field's response): 41 s on 16 vCPUs (AMD EPYC).", "pydefect, finite-size charge corrections, 4 runs: 2 to 4 s each on 4 vCPUs, summing to 12 s."]}}